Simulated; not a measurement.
{"formula": "HfV3O9", "space_group": "Cc", "property": "Bader charges", "method": {"name": "r²SCAN+U (U = 1 eV on V), with Bader's analysis of the density", "program": "our DFT code", "known_error": "In our tests on over 100 crystals, our DFT code's and VASP's mean charges of an element differed by 0.01 e in the median, and by about 0.3 e at most, in perchlorates, where our DFT code's match a calculation with all the electrons."}, "notes": ["Sites are numbered by element in the order of the structure's list, and are given only where an element's atoms differ by 0.05 e or more.", "A Bader charge is not an oxidation state: in a salt it's usually smaller, and in an alloy it also counts how the atoms share the space.", "Our own script averages the atoms' charges, and gives any maximum of the density on a bond between two like atoms of a non-metal or metalloid to those atoms.", "The values leave out spin–orbit coupling.", "The remaining notes are on the crystal's structure and ground state.", "r²SCAN+U can choose the wrong magnetic order, or give one to a crystal that really has none.", "A U can give moments to a compound with one d electron that really has none, as it does the metal SrVO₃, and VO₂, whose ions really pair."], "caution": "The crystal's structure or ground state is in some doubt; see the notes after the results.", "structure": {"cell": {"a": 14.562, "b": 7.153, "c": 10.452, "beta": 126.57}, "sites": [["Hf", "4a", 0, 0.2433, 0], ["V", "4a", 0.1284, 0.4064, 0.8181], ["V", "4a", 0.2543, 0.0413, 0.7553], ["V", "4a", 0.3645, 0.3987, 0.6746], ["O", "4a", 0.0259, 0.3536, 0.8425], ["O", "4a", 0.091, 0.4554, 0.1606], ["O", "4a", 0.1451, 0.0828, 0.1007], ["O", "4a", 0.2005, 0.192, 0.8217], ["O", "4a", 0.2467, 0.4907, 0.5038], ["O", "4a", 0.3242, 0.1715, 0.6953], ["O", "4a", 0.3497, 0.1072, 0.4005], ["O", "4a", 0.4042, 0.4695, 0.3333], ["O", "4a", 0.4708, 0.3779, 0.6549]], "relaxed_in": "r²SCAN+U (U = 1 eV on V)", "starting_structure": "a calculated one from the Alexandria database"}, "values": {"mean_charges_e": {"Hf": 2.8, "V": 2.29, "O": -1.07}, "charges_of_unlike_sites_e": {"V1": 2.21, "V2": 2.33, "V3": 2.32, "O1": -1.11, "O2": -1.12, "O3": -1.08, "O4": -1.05, "O5": -1.04, "O6": -1.05, "O7": -1.08, "O8": -1.07, "O9": -1.07}, "mean_basin_volumes_Å3": {"Hf": 10.1, "V": 8.1, "O": 18.5}}, "ground_state": {"method": "r²SCAN+U", "program": "our DFT code", "energy_above_hull_meV_per_atom": 49, "magnetic_order": "ferromagnetic", "kind_of_order_is_decided_in_this_method": false}, "notes_on_the_results": {"notes": ["The basins leave out 8% of the cell, where the density is under 0.001 electrons per bohr³.", "The remaining notes are on the crystal's structure and ground state.", "The magnetic order is undecided, since the lowest states are too close to rank with confidence."]}, "run_times": {"this_property": ["Our DFT code, r²SCAN+U single point with Bader charges (26 atoms, 96 k-points, spin-polarised): 78 s on 16 vCPUs (AMD EPYC)."]}}